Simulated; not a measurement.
{"formula": "Na2CdGe2S6", "space_group": "Cc", "property": "relaxed structure and ground state", "method": {"name": "LAK", "program": "VASP 6.6.1", "in_general": "The crystal is relaxed with density functional theory in VASP, a plane-wave PAW code, using LAK, a meta-GGA functional, with spin. DFT starts from a learned potential's guess (PET-MAD or PET-OMat) where that lies near the starting structure, and from the starting structure too where the guess goes far. A few collinear magnetic orders are tried wherever a moment survives, and the relaxation keeps the starting symmetry unless such an order lowers it. All this is at 0 K, for perfectly ordered crystals, without zero-point energy, spin–orbit coupling, a Hubbard U or long-range dispersion forces. VASP gives the energies, forces and stresses, and our own optimiser moves the atoms and the cell, with the stress corrected for the finite cutoff."}, "structure": {"cell": {"a": 7.314, "b": 12.757, "c": 11.756, "beta": 97.91}, "sites": [["Na", "4a", 0, 0.0093, 0], ["Na", "4a", 0.1101, 0.3009, 0.6396], ["Cd", "4a", 0.1683, 0.2524, 0.2917], ["Ge", "4a", 0.0424, 0.6391, 0.5113], ["Ge", "4a", 0.3498, 0.023, 0.7636], ["S", "4a", 0.0893, 0.0565, 0.277], ["S", "4a", 0.1091, 0.4331, 0.8454], ["S", "4a", 0.3058, 0.3408, 0.1237], ["S", "4a", 0.3417, 0.1858, 0.8154], ["S", "4a", 0.3701, 0.2816, 0.4865], ["S", "4a", 0.3893, -0.001, 0.5759]], "relaxed_in": "LAK", "starting_structure": "a measured one from the Crystallography Open Database", "before_relaxation": {"space_group": "Cc", "cell": {"a": 7.312, "b": 12.672, "c": 11.528, "beta": 98.87}, "sites": [["Na", "4a", 0, 0.0115, 0], ["Na", "4a", 0.1003, 0.3, 0.6318], ["Cd", "4a", 0.1667, 0.2487, 0.2923], ["Ge", "4a", 0.0409, 0.6372, 0.5148], ["Ge", "4a", 0.3569, 0.0246, 0.7662], ["S", "4a", 0.0958, 0.0547, 0.2756], ["S", "4a", 0.1126, 0.4341, 0.8487], ["S", "4a", 0.3017, 0.3436, 0.1314], ["S", "4a", 0.3496, 0.1869, 0.8219], ["S", "4a", 0.3713, 0.2794, 0.4874], ["S", "4a", 0.3872, 0.0006, 0.5772]]}}, "values": {"volume_Å3_per_atom": 24.69, "density_g_per_cm3": 3.03, "formation_energy_eV_per_atom": -0.853, "band_gap_eV": 2.97, "least_direct_gap_eV": 2.97, "magnetic_order": "none"}, "measured": ["Measured at an unlisted temperature: a = 7.312 Å, b = 12.672 Å, c = 11.528 Å and β = 98.87° (Li et al., Dalton Transactions, 2017; COD 7041835). The relaxed volume is 2.9% larger. In the measured cell, the relaxed fractional coordinates put every atom within 0.13 Å of its measured place."], "notes_on_the_results": {"notes": ["Relaxed Na₂CdGe₂S₆: space group Cc, 22 atoms in the primitive cell, 24.69 Å³ per atom, 3.03 g/cm³", "Neighbours: Na1 has 6 S at 2.83 to 3.31 Å. Na2 has 5 S at 2.80 to 3.04 Å. Cd has 4 S (1 at 2.56, 2 at 2.57 and 1 at 2.59 Å) [CdS₄ tetrahedron, angles 96 to 119°]. Ge1 and Ge2 have 4 S at 2.17 to 2.31 Å [GeS₄ tetrahedron, angles 97 to 115°]. S1 has 1 Ge at 2.18 Å, 1 Cd at 2.56 Å (Ge–S–Cd 105°) and 2 Na at 2.91 and 3.29 Å. S2 has 2 Ge at 2.27 and 2.31 Å (107° apart) and 2 Na at 2.95 and 3.31 Å. S3 and S5 have 1 Ge at 2.20 to 2.21 Å, 1 Cd at 2.57 to 2.59 Å and 2 Na at 2.80 to 3.05 Å. S4 has 1 Ge at 2.17 Å, 1 Cd at 2.57 Å (Ge–S–Cd 102°) and 1 Na at 2.89 Å. S6 has 2 Ge at 2.29 Å (110° apart) and 2 Na at 2.87 and 3.04 Å. The shortest Cd–Ge distance is 3.58 Å, Ge–Ge 3.69 Å, Na–Ge 3.76 Å and Na–Cd 3.96 Å.", "Formation energy: −0.853 eV per atom, from bcc Na (space group Im-3m), hcp Cd (space group P6_3/mmc), Ge (space group Fd-3m) and orthorhombic S₈ (space group Fddd).", "Magnetism: no moments survive from a start with parallel spins.", "Band gap (LAK): 2.97 eV, direct, at Γ."]}, "run_times": {"this_calculation": ["The learned potential PET-MAD, first guess at the structure, which DFT may not use (22 atoms): 12 s on 4 vCPUs (AMD EPYC).", "VASP, LAK single point, 2 runs (22 atoms): 4.8 min (12 k-points, spin-polarised, light settings) and 8.2 min (40 k-points) on 16 vCPUs (AMD EPYC).", "The learned potential PET-OMat, finite-difference Hessian to precondition DFT's relaxation (22 atoms): 19 s on 4 vCPUs (AMD EPYC).", "VASP, LAK relaxation (22 atoms, 12 k-points, 5 steps): 17 min on 16 vCPUs (Intel Xeon).", "VASP, LAK single point with band energies (22 atoms, 24 k-points, bands at 58 k-points): 26 min on 16 vCPUs (AMD EPYC).", "Together these used 15 vCPU-hours."]}}